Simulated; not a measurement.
{"formula": "KNaNpSe3", "space_group": "P2_1/m", "property": "electric field gradients and quadrupole couplings", "method": {"name": "r²SCAN+rVV10", "program": "dft", "known_error": "In our tests on 74 crystals, none a known magnet or with a U, 83 quadrupole couplings lay typically 10% from the measured ones, but small ones can be far off, and in four salts with nearly degenerate d orbitals Fe's Mössbauer splittings were mostly 1.6 to 3 times too large."}, "notes": ["The gradients are for atoms at rest. Vzz is the tensor's principal value of largest size. A coupling is the size of eQVzz/h, for the isotope's tabulated quadrupole moment Q (Stone, IAEA, INDC(NDS)-0833, 2021). A site's number counts its element's sites in the structure's order.", "Spin–orbit coupling is left out, which can move the gradients at and beside Np. In our tests it moved some heavy elements' by next to nothing, and Bi's in Bi₂Se₃ by over half.", "The gradients are those of the magnetic state, whose order, uneven filling of the orbitals or slight distortion can give a site a gradient or an asymmetry that the structure's symmetry forbids. Where it makes a site's atoms differ, the largest is given. An NQR line leaves out the hyperfine field of that order, which would split it.", "The remaining notes are on the crystal's structure and ground state.", "A partly filled 5f shell has several states in r²SCAN, and a calculation can end in one that is up to 0.1 eV per atom above the lowest, with another gap and another ranking of the magnetic orders.", "The ground state's moments on neptunium are the spins alone, without the orbital moments that spin–orbit coupling brings. The real moments on neptunium, and their order, may be quite different, or they may vanish.", "r²SCAN puts the filled 5f levels of neptunium too high and the empty ones too low, so the real gap may be much wider than r²SCAN's.", "r²SCAN+rVV10 can choose the wrong magnetic order, or give one to a crystal that really has none."], "values": {"sites": {"K": {"Vzz_1e21_V_per_m2": -1.51, "asymmetry": 0.35, "isotope": "39K", "quadrupole_coupling_size_MHz": 2.2, "highest_NQR_line_MHz": 1.12}, "Na": {"Vzz_1e21_V_per_m2": 0.21, "asymmetry": 0.53, "Vzz_axis": "at 74° to its shortest bond (to Se)", "isotope": "23Na", "quadrupole_coupling_size_MHz": 0.516, "highest_NQR_line_MHz": 0.27}, "Np": {"Vzz_1e21_V_per_m2": null}, "Se1": {"Vzz_1e21_V_per_m2": -2.25, "asymmetry": 0.6}, "Se2": {"Vzz_1e21_V_per_m2": -3.24, "asymmetry": 0.71}, "Se3": {"Vzz_1e21_V_per_m2": -2.16, "asymmetry": 0.7}}}, "structure": {"cell": {"a": 7.837, "b": 4.246, "c": 10.139, "beta": 92.92}, "sites": [["K", "2e", 0.0781, 0.25, 0.1656], ["Na", "2e", 0.7616, 0.25, 0.5061], ["Np", "2e", 0.4152, 0.25, 0.8163], ["Se", "2e", 0.1206, 0.25, 0.6675], ["Se", "2e", 0.4387, 0.25, 0.3249], ["Se", "2e", 0.7015, 0.25, 0.0121]], "relaxed_in": "r²SCAN+rVV10", "starting_structure": "a calculated one from the Alexandria database"}, "ground_state": {"method": "r²SCAN+rVV10", "program": "dft", "energy_above_hull_meV_per_atom": 39, "magnetic_order": "antiferromagnetic"}, "notes_on_the_results": {"notes": ["In 10²¹ V/m², Vzz comes out as +9.69 (asymmetry 0.05) at Np. That isn't given as a value, since the f shell may be partly filled, and this calculation can't be relied on for which of its orbitals are filled."]}, "run_times": {"this_property": ["r²SCAN+rVV10 single point with electric field gradients, with its SCF unconverged (24 atoms, 80 k-points, spin-polarised): 7.3 min on 16 vCPUs (Intel Xeon).", "r²SCAN+rVV10 single point with electric field gradients (24 atoms, 80 k-points, spin-polarised): 10 min on 32 vCPUs (Intel Xeon).", "Together these used 7.5 vCPU-hours."]}}